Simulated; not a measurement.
{"material": "amorphous Sc₀.₈Zr₀.₂O₁.₃₇N₀.₁₅ on GaN", "family": "amorphous insulators on GaN and silicon carbide", "design": {"channel": "GaN", "host": "Sc", "guest": "Zr", "share": 0.2, "nitrogen": 0.1}, "what": "one cell of amorphous Sc₀.₈Zr₀.₂O₁.₃₇N₀.₁₅", "formula": "Sc32Zr8N6O55", "method": "Quenched from the melt with the learned potential PET-MAD, which also gave the vibrations, and relaxed with its cell in r²SCAN (our DFT code). The gap with vibrations is from one snapshot, so its difference from the gap at rest is noisy. A gap is at Γ. It passes over one filled level for every 20 anions, and up to as many empty ones that are spread over fewer than ten atoms. The optical permittivity is from r²SCAN in VASP.", "check_against_measurements": {"summary": "Barriers for holes were compared with 18 photoemission values from three groups, mostly of simple oxides on GaN. A change of insulator within one group's values was 0.63 eV off, against 1.03 eV for predicting no change, but among the metal oxides alone it was hardly better than predicting no change. Barriers for electrons failed the same check (1.6 eV off, no better than no change), and oxynitrides, the interface's own dipole and the other properties are unchecked.", "properties": {"barrier for holes": {"bar": "missed, with an error in a change of 0.63 eV, where 0.5 was allowed and predicting no change gives 1.03", "least_change_taken_as_resolved": "0.65 eV"}}, "failed": {"barrier for electrons": "an error in a change of 1.63 eV, against a bar of 0.50 and 1.60 for predicting no change"}}, "known_limit": "Against 12 measured cases on GaN and SiC, ten of this method's conduction edges were within about 0.8 eV, as often high as low. MgO's was about 3 eV too low, and that of an oxide of Al and Ti 1.5 eV too high. So a change in the barrier for electrons between insulators was no better than predicting none.", "caveats": ["By our own rule, a cell is partly crystallised if its cations' strongest Bragg peak is over half a perfect crystal's. Glassy ones have 0.15 to 0.4 of it, and some lie between.", "The hybrid's gaps of these glasses can miss those of real films by about 2 eV either way. Silica's is 9.9 eV against a measured 8.9 (Afanas'ev and Stesmans, 2000), and MgO's barriers on GaN are 2.3 eV for holes and 0.1 for electrons, against a measured 1.2 and 2.8 (Supardan and colleagues, 2019)."], "quench_ps": 13.8, "partly_crystallised": false, "gap_ev": {"r2scan": 3.435, "hse06": 4.348, "dielectric_dependent_pbe0": 4.854, "dielectric_dependent_pbe0_with_vibrations": 4.921}, "cations": {"Sc": {"anions_around": 5.688, "median_bond_angstrom": 2.112}, "Zr": {"anions_around": 6.0, "median_bond_angstrom": 2.128}}, "largest_force_left_ev_angstrom": 0.035, "structure_from_learned_potential": {"lattice_angstrom": [[10.966, 0.0, 0.0], [0.0, 10.966, 0.0], [0.0, 0.0, 10.966]], "sites_fractional": [["O", 0.2523, 0.4596, 0.2364], ["O", 0.9822, 0.4237, 0.6264], ["O", 0.4662, 0.2885, 0.4854], ["O", 0.5048, 0.6205, 0.55], ["Sc", 0.3832, 0.6647, 0.6751], ["O", 0.4609, 0.6613, 0.8412], ["O", 0.2841, 0.5289, 0.582], ["O", 0.358, 0.4837, 0.9788], ["N", 0.5173, 0.3257, 0.2281], ["Sc", 0.8653, 0.241, 0.3736], ["Sc", 0.4256, 0.4896, 0.1622], ["O", 0.7502, 0.0844, 0.3256], ["O", 0.4464, 0.7784, 0.3527], ["Sc", 0.5978, 0.1409, 0.4309], ["O", 0.0731, 0.8086, 0.228], ["O", 0.2139, 0.3488, 0.7695], ["Sc", 0.5063, 0.8503, 0.8579], ["O", 0.3857, 0.8411, 0.9968], ["Zr", 0.7213, 0.8863, 0.6177], ["O", 0.8387, 0.8925, 0.1325], ["Sc", 0.3078, 0.67, 0.9597], ["Zr", 0.8688, 0.5359, 0.3236], ["Zr", 0.9611, 0.5119, 0.9978], ["Sc", 0.2754, 0.0034, 0.977], ["O", 0.3458, 0.9697, 0.8026], ["Sc", 0.3388, 0.3494, 0.6284], ["Sc", 0.2716, 0.1439, 0.4433], ["Zr", 0.5866, 0.3957, 0.3902], ["O", 0.4991, 0.552, 0.3269], ["O", 0.2361, 0.1903, 0.2642], ["Zr", 0.7651, 0.9068, 0.3004], ["N", 0.1961, 0.2892, 0.5302], ["O", 0.338, 0.6718, 0.1521], ["Sc", 0.4215, 0.8422, 0.1832], ["Sc", 0.6981, 0.7149, 0.1039], ["O", 0.6741, 0.8111, 0.9327], ["Sc", 0.4752, 0.07, 0.7032], ["Sc", 0.9675, 0.0235, 0.8376], ["Sc", 0.6742, 0.3165, 0.1143], ["Zr", 0.996, 0.8173, 0.053], ["O", 0.8546, 0.9888, 0.6849], ["Sc", 0.6154, 0.6715, 0.4155], ["N", 0.8562, 0.6579, 0.0272], ["O", 0.8399, 0.0795, 0.9628], ["Sc", 0.252, 0.3338, 0.9417], ["Sc", 0.0603, 0.716, 0.7559], ["Sc", 0.1062, 0.4677, 0.5007], ["Sc", 0.6949, 0.9934, 0.0176], ["O", 0.5765, 0.0297, 0.8671], ["O", 0.1188, 0.6616, 0.0126], ["O", 0.9964, 0.1766, 0.2105], ["O", 0.5966, 0.3508, 0.9551], ["O", 0.6028, 0.1402, 0.0877], ["O", 0.4498, 0.2395, 0.7513], ["O", 0.76, 0.6921, 0.2834], ["O", 0.9572, 0.6124, 0.4695], ["N", 0.3447, 0.1808, 0.0076], ["O", 0.6081, 0.8751, 0.1723], ["O", 0.1751, 0.6413, 0.3865], ["O", 0.8501, 0.3647, 0.0283], ["Sc", 0.9562, 0.2152, 0.0201], ["Sc", 0.3539, 0.6321, 0.4251], ["O", 0.9476, 0.1819, 0.5242], ["O", 0.712, 0.2772, 0.4655], ["Sc", 0.0568, 0.7773, 0.4236], ["O", 0.9935, 0.3849, 0.3682], ["O", 0.6076, 0.045, 0.576], ["Zr", 0.9938, 0.0128, 0.5445], ["Zr", 0.1273, 0.0292, 0.2249], ["O", 0.0025, 0.5322, 0.1896], ["O", 0.2357, 0.735, 0.787], ["O", 0.3504, 0.0329, 0.5719], ["O", 0.3032, 0.9833, 0.1672], ["O", 0.9591, 0.8276, 0.8602], ["O", 0.5851, 0.5754, 0.0743], ["O", 0.8028, 0.7279, 0.6581], ["O", 0.0114, 0.204, 0.8482], ["O", 0.7264, 0.5281, 0.4694], ["O", 0.7623, 0.3915, 0.2683], ["Sc", 0.0694, 0.2652, 0.6807], ["Sc", 0.1655, 0.6253, 0.2014], ["O", 0.102, 0.0475, 0.6927], ["O", 0.9563, 0.5772, 0.8131], ["O", 0.0974, 0.3551, 0.0419], ["N", 0.0879, 0.9835, 0.0219], ["Sc", 0.5112, 0.1975, 0.9244], ["O", 0.7115, 0.5457, 0.7887], ["Sc", 0.8025, 0.6979, 0.8486], ["Sc", 0.8328, 0.5382, 0.632], ["Sc", 0.1161, 0.3375, 0.2302], ["Sc", 0.5698, 0.5184, 0.9014], ["N", 0.1317, 0.9946, 0.4102], ["O", 0.8891, 0.886, 0.4397], ["O", 0.0736, 0.8196, 0.6046], ["O", 0.454, 0.054, 0.3505], ["Sc", 0.2363, 0.9144, 0.6628], ["O", 0.3258, 0.7903, 0.5531], ["O", 0.6491, 0.8527, 0.4459], ["Sc", 0.4604, 0.9049, 0.4836], ["Sc", 0.4159, 0.1615, 0.1878], ["O", 0.5431, 0.8512, 0.6769]]}, "structure_after_r2scan": {"lattice_angstrom": [[10.765, 0.085, -0.001], [0.085, 10.97, 0.129], [-0.001, 0.129, 11.188]], "sites_fractional": [["O", 0.2521, 0.4566, 0.2298], ["O", 0.9791, 0.4239, 0.6287], ["O", 0.4625, 0.2822, 0.4812], ["O", 0.51, 0.6291, 0.551], ["Sc", 0.3905, 0.6723, 0.6778], ["O", 0.4613, 0.6648, 0.844], ["O", 0.2879, 0.5353, 0.5926], ["O", 0.3615, 0.4865, 0.9784], ["N", 0.5184, 0.3244, 0.2281], ["Sc", 0.8719, 0.2388, 0.3706], ["Sc", 0.4248, 0.4914, 0.1639], ["O", 0.7573, 0.0805, 0.3241], ["O", 0.4353, 0.7804, 0.3513], ["Sc", 0.6067, 0.1344, 0.4281], ["O", 0.0574, 0.7873, 0.2289], ["O", 0.2142, 0.3436, 0.7718], ["Sc", 0.5067, 0.8521, 0.8575], ["O", 0.3835, 0.8426, 0.9958], ["Zr", 0.7263, 0.8787, 0.6059], ["O", 0.8355, 0.8934, 0.1313], ["Sc", 0.3048, 0.6733, 0.9596], ["Zr", 0.8706, 0.5334, 0.3268], ["Zr", 0.9624, 0.5094, 0.9992], ["Sc", 0.2758, 0.0065, 0.9777], ["O", 0.3455, 0.9741, 0.8022], ["Sc", 0.3405, 0.3564, 0.639], ["Sc", 0.3037, 0.1745, 0.443], ["Zr", 0.5894, 0.3912, 0.3849], ["O", 0.4919, 0.5493, 0.3318], ["O", 0.2385, 0.1946, 0.2684], ["Zr", 0.7647, 0.9017, 0.2987], ["N", 0.2014, 0.2981, 0.5358], ["O", 0.3371, 0.6708, 0.1488], ["Sc", 0.4186, 0.8376, 0.18], ["Sc", 0.6987, 0.714, 0.1049], ["O", 0.6731, 0.8104, 0.9378], ["Sc", 0.4785, 0.0703, 0.7007], ["Sc", 0.9553, 0.0245, 0.8286], ["Sc", 0.6776, 0.3131, 0.1143], ["Zr", 0.9959, 0.819, 0.0545], ["O", 0.8489, 0.9874, 0.6797], ["Sc", 0.6116, 0.6695, 0.4092], ["N", 0.8576, 0.6588, 0.0284], ["O", 0.8361, 0.0794, 0.9589], ["Sc", 0.2549, 0.3381, 0.9414], ["Sc", 0.0544, 0.7199, 0.7518], ["Sc", 0.1051, 0.4709, 0.5031], ["Sc", 0.6929, 0.9905, 0.0192], ["O", 0.5766, 0.0298, 0.8676], ["O", 0.1194, 0.6616, 0.0177], ["O", 0.9944, 0.1833, 0.2097], ["O", 0.5978, 0.3503, 0.9584], ["O", 0.602, 0.1388, 0.0879], ["O", 0.4583, 0.2407, 0.7484], ["O", 0.7607, 0.6917, 0.2829], ["O", 0.9537, 0.6109, 0.47], ["N", 0.3467, 0.1828, 0.0056], ["O", 0.6054, 0.8746, 0.1743], ["O", 0.1743, 0.6337, 0.3883], ["O", 0.8512, 0.3601, 0.0301], ["Sc", 0.9601, 0.2085, 0.0151], ["Sc", 0.3516, 0.6362, 0.4358], ["O", 0.9538, 0.1813, 0.5204], ["O", 0.7147, 0.2723, 0.4632], ["Sc", 0.0549, 0.778, 0.4208], ["O", 0.9972, 0.3849, 0.3728], ["O", 0.609, 0.0396, 0.5731], ["Zr", 0.9927, 0.0086, 0.5403], ["Zr", 0.1306, 0.0401, 0.2269], ["O", 0.0032, 0.5203, 0.1887], ["O", 0.233, 0.7412, 0.7868], ["O", 0.347, 0.038, 0.5702], ["O", 0.3104, 0.9881, 0.1662], ["O", 0.9606, 0.8314, 0.8621], ["O", 0.5869, 0.5737, 0.0779], ["O", 0.8159, 0.7251, 0.6645], ["O", 0.0083, 0.2007, 0.844], ["O", 0.7248, 0.5248, 0.467], ["O", 0.7627, 0.3911, 0.269], ["Sc", 0.0696, 0.2616, 0.6791], ["Sc", 0.1625, 0.6239, 0.2027], ["O", 0.0975, 0.0474, 0.6884], ["O", 0.9617, 0.5766, 0.8211], ["O", 0.0985, 0.3522, 0.0375], ["N", 0.0879, 0.9881, 0.0318], ["Sc", 0.5155, 0.1983, 0.9203], ["O", 0.7099, 0.5485, 0.7924], ["Sc", 0.8019, 0.6979, 0.8514], ["Sc", 0.8285, 0.5382, 0.6336], ["Sc", 0.1106, 0.3434, 0.2251], ["Sc", 0.5684, 0.52, 0.9089], ["N", 0.1118, 0.9753, 0.3963], ["O", 0.8744, 0.8797, 0.4528], ["O", 0.0738, 0.8222, 0.6017], ["O", 0.4552, 0.0603, 0.3523], ["Sc", 0.2362, 0.9171, 0.6667], ["O", 0.3235, 0.7943, 0.5547], ["O", 0.6404, 0.851, 0.4395], ["Sc", 0.454, 0.9079, 0.4787], ["Sc", 0.4215, 0.1589, 0.1824], ["O", 0.5451, 0.8487, 0.6793]]}, "run_times": ["r²SCAN and HSE06 on the channel's crystal in our DFT code (4 atoms): 11 s on 16 vCPUs (Intel Xeon).", "melt, quench and vibrations of the glass with PET-MAD, 6 runs (101 atoms): 845 to 1,764 s each on 4 vCPUs (AMD EPYC, Intel Xeon).", "r²SCAN relaxation of the glass in our DFT code, 6 runs (101 atoms): 99 to 674 s each on 16 vCPUs (AMD EPYC, Intel Xeon).", "levels of the glass in our DFT code, once with HSE06 and twice with dielectric-dependent PBE0, 6 runs (101 atoms): 219 to 542 s each on 16 vCPUs (AMD EPYC, Intel Xeon).", "melt and quench of the insulator on the channel with PET-MAD, 10 runs (290 atoms): 851 to 1,821 s each on 16 vCPUs (AMD EPYC, Intel Xeon).", "r²SCAN relaxation of the stack in our DFT code, 10 runs (380 atoms): 375 to 985 s each on 16 vCPUs (AMD EPYC, Intel Xeon)."]}